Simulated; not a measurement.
{"formula": "Ca4ScZn5", "space_group": "P4/mmm", "property": "Bader charges", "method": {"name": "r²SCAN, with Bader's analysis of the density", "program": "our DFT code", "known_error": "In our tests on over 100 crystals, our DFT code's and VASP's mean charges of an element differed by 0.01 e in the median, and by about 0.3 e at most, in perchlorates, where our DFT code's match a calculation with all the electrons."}, "notes": ["Sites are numbered by element in the order of the structure's list, and are given only where an element's atoms differ by 0.05 e or more.", "A Bader charge is not an oxidation state: in a salt it's usually smaller, and in an alloy it also counts how the atoms share the space.", "Our own script averages the atoms' charges, and gives any maximum of the density on a bond between two like atoms of a non-metal or metalloid to those atoms.", "Electrons between the atoms, as in an electride, count as an atom's unless the density has a maximum there."], "structure": {"cell": {"a": 3.568, "c": 18.064}, "sites": [["Ca", "2g", 0, 0, 0.1893], ["Ca", "2g", 0, 0, 0.3965], ["Sc", "1a", 0, 0, 0], ["Zn", "1d", 0.5, 0.5, 0.5], ["Zn", "2h", 0.5, 0.5, 0.0791], ["Zn", "2h", 0.5, 0.5, 0.2943]], "relaxed_in": "r²SCAN", "starting_structure": "a calculated one from the Alexandria database"}, "values": {"mean_charges_e": {"Ca": 1.28, "Sc": 1.43, "Zn": -1.31}, "charges_of_unlike_sites_e": {"Zn1": -1.28, "Zn2": -1.35, "Zn3": -1.29}, "mean_basin_volumes_Å3": {"Ca": 15.3, "Sc": 13.2, "Zn": 31.2}}, "ground_state": {"method": "r²SCAN", "program": "our DFT code", "energy_above_hull_meV_per_atom": 29, "magnetic_order": "none"}, "run_times": {"this_property": ["Our DFT code, r²SCAN single point with Bader charges (10 atoms, 392 k-points): 26 s on 4 vCPUs (AMD EPYC)."]}}